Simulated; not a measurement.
{"formula": "Sr3Rh2Sb4", "space_group": "C2/m", "property": "optical response and colour of a metal", "method": {"name": "r²SCAN+rVV10", "program": "dft", "known_error": "In our tests on 21 metals, its reflectance near 633 nm missed the measured one by 4 percentage points in the median, but by 19 to 28 in copper, TiN and AuAl₂, and in an earlier test by 38 in VN."}, "notes": ["The spectrum is that of independent particles, without local fields or spin–orbit coupling. The free electrons' damping isn't calculated, but taken as 0.1 eV. The transitions between bands are smeared by 0.1 eV, and their lifetimes, which would smooth peaks and dips, are left out.", "A reflectance is a flat surface's at normal incidence, and the colour is that of its mirror reflection in daylight. They and ε are means over polarisations. The film is free-standing and has that mean ε, and the sunlight is AM1.5G. The sphere is far smaller than the wavelength, and a value for a range is a mean over photon energy. The dip is the lowest clear local minimum from 390 to 750 nm, and its place is only rough.", "The lowest plasmon is taken as the first energy at which ε₁ rises through zero with an ε₂ under 2, or under 5 if that zero is sharp. The strongest peak of energy loss can lie far higher. Over 8 eV ε₁ often grazes zero, so the plasmon can be many eV wide, and another zero could have counted. Its energy hasn't been tested against measurement."], "structure": {"cell": {"a": 11.973, "b": 4.65, "c": 9.047, "beta": 106.83}, "sites": [["Sr", "2a", 0, 0, 0], ["Sr", "4i", 0.383, 0, 0.3048], ["Rh", "4i", 0.2992, 0, 0.614], ["Sb", "4i", 0.1025, 0, 0.3919], ["Sb", "4i", 0.2924, 0, 0.9062]], "relaxed_in": "r²SCAN+rVV10", "starting_structure": "a calculated one from the Alexandria database"}, "values": {"unscreened_plasma_energy_of_free_electrons_eV": 2.39, "least_unscreened_plasma_energy_over_polarisations_eV": 1.12, "polarisation_of_plasmon_and_onset": "in the direction in which the crystal conducts best", "lowest_plasmon_eV": 13.4, "interband_onset_eV": null, "reflectance_percent": {"450 nm": 40, "550 nm": 46, "633 nm": 48, "650 nm": 48}, "permittivity_at_633_nm": {"ε1": -0.08, "ε2": 13}, "dip_in_reflectance": {"wavelength_nm": 420, "reflectance_percent": 37}, "interband_ε2": {"0.5 eV": 37, "0.75 eV": 27, "1 eV": 26, "1.25 eV": 21, "1.5 eV": 19, "2 eV": 12, "3 eV": 9.3, "5 eV": 6.8}, "plasmonic_quality_−ε1/ε2_at_633_nm": 0.01, "colour_CIELAB": {"L*": 73, "a*": 0, "b*": 6, "C*": 6}, "sunlight_absorbed_by_an_opaque_piece_percent": 51, "daylight_through_a_10_nm_film_percent": 38, "width_of_hyperbolic_range_eV": 0.0, "absorption_of_a_small_sphere_in_water_um2_per_um3": {"400 to 700 nm": 19, "700 to 1350 nm": 5.7}, "mean_interband_ε2_from_800_to_2500_nm": 25}, "ground_state": {"method": "r²SCAN+rVV10", "program": "dft", "energy_above_hull_meV_per_atom": 84, "magnetic_order": "none"}, "notes_on_the_results": {"notes": ["The free electrons' plasma energy is 2.39 eV (3.3 along b, 2.3 at 23° from c and 1.1 at 40° from a). The plasmon is given for light polarised in the direction in which the crystal conducts best. That polarisation's ε₁ first rises through zero at 0.85 eV, but with an ε₂ of 24 that is too damped to count as a plasmon. The lowest zero that is sharp, or has little loss, is the plasmon at 13.40 eV.", "For light polarised in the direction in which the crystal conducts best, the ε₂ of the transitions between bands is already over 1 at 0.3 eV, the lowest energy that is looked at, so no onset is given. A clear window, in which it stays under 1 just above the plasmon, is looked for only where the plasmon lies under 5 eV.", "At 633 nm, by axis, ε is −7.9 + 14i at 16° from c, 0.61 + 17i along b and 7.0 + 7.1i at 33° from a. Depending on the polarisation, the reflectance runs from 31 to 62%, a contrast of 31 points.", "The absorption of a small sphere of it in water has no strong, clear peak between 0.5 and 5 eV, but rises to 67 μm² per μm³ by 5 eV. The sphere's plasmon needs ε₁ near −3.5 and a small ε₂.", "From 0.98 eV to 2.93 eV, ε₁ is negative for one polarisation and positive for another, and that is the widest of several such stretches. But to count as hyperbolic it has to be larger in size than ε₂ in both, and no such range is 0.05 eV wide. Within that stretch it comes nearest at 1.81 eV, where ε is −11 + 17i at 17° from c and 5.6 + 8.8i at 33° from a."]}, "run_times": {"this_property": ["r²SCAN+rVV10 single point with independent-particle optics (9 atoms, 240 k-points, 120-point k-mesh for the optics, 155 bands, k·p interpolation between the k-points): 45 s on 16 vCPUs (AMD EPYC)."]}}